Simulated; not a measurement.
{"fragment": "Mo(CH2CHCHCH2)3", "formula": "MoC12H18", "covered_by": "CO*, 16 in the cell, or 9.1 a nm²", "face": "Mo(110)", "about": "Part of a network of reactions for the thermal atomic layer deposition of Mo on itself. The slab was cut from the crystal at rev-vdW-DF2's lattice (a = 3.149 Å), and is 6.7 Å thick, with its lowest 50% of atoms held. In rev-vdW-DF2's tests of this slab with Cl, CO and an adatom, a finer k-mesh than the energies' moved an energy of adsorption by up to 0.03 eV (1.5%), a wider cell (where the site was the same) by 0.02 eV (0.8%), and more held layers by 0.02 eV (0.9%), where the percentages are of those energies' mean size. ", "method": "Plane-wave PAW DFT in our DFT code. rev-vdW-DF2 made the structures and vibrations, from starts that learned potentials proposed, and r²SCAN+rVV10, optB88-vdW and RPBE are single points on those structures. optB88-vdW is close kin to rev-vdW-DF2, so their agreement shows little. RPBE has no dispersion, so it binds large fragments too weakly, to the slab and to each other. A star marks what is adsorbed. Energies are electronic, with no zero-point energy unless they say so. PET-MAD ran with D3 dispersion. The slab is Mo100, with its lowest 50 atoms held, in a cell of 1.75 nm² by 27.5 Å, with a dipole correction. Its k-mesh is 2×2 shifted for structures and 3×3 for energies, which are extrapolated from a Gaussian smearing of 0.2 eV. Each energy had a search for lower electronic states. rev-vdW-DF2's also tested for a magnet, and the other methods have spin only where it found one. In a bond or a structure the slab's atoms are marked (s) and the layer's (l), and z is from the slab's highest atom under the layer alone. Atoms count as bonded within 1.22 times the sum of their covalent radii plus 0.1 Å, and hollows of different stacking aren't told apart. Wavenumbers are with the slab held still, so by the reduced mass the stretch of a bond to one of its atoms is too low, by up to about half where that atom is much the lighter. The layer is held still too, so the stretch of a heavy atom's bond to one of its light atoms can be several times too low. The layer's copies are spectators, and whatever the equation names is added to them. Every structure has that same count, which stay whole on the slab but are arranged anew, and its energy is taken against the layer alone, as its own search arranged it, which needn't be the lowest way. What is added can squeeze the spectators into the rest of a small cell, which can cost more than on a wide face at this coverage. Only a metal atom that is added, bare or in a complex, may bond to spectators, and not if one of its ligands is their like. Any other bond to one counts as another species, and so as another step. Whether such a layer would form, or last at a process's temperature, isn't tested here.", "the_layer_alone_in_rev-vdW-DF2": {"copies_by_their_bonds": {"C to 1 Mo": 5, "C to 3 Mo": 4, "C to 2 Mo": 3, "C to 2 Mo; O to 1 Mo": 2, "C to 3 Mo; O to 1 Mo": 1, "C to 4 Mo; O to 2 Mo": 1}}, "known_errors": ["Against 9 binding energies of H, O and small molecules on Ru, Rh and Ir, derived from measurements, the mean absolute error was 0.33 eV (29% of the mean size) in rev-vdW-DF2, 0.49 (43%) in r²SCAN+rVV10, 0.33 (29%) in optB88-vdW and 0.29 (25%) in RPBE. In rev-vdW-DF2, all of them were too strong. RPBE's error is mostly that of NH₃ and two alkanes, which it binds too weakly or not at all. In rev-vdW-DF2, 7 differences between them of over 0.2 eV (0.61 on average) were 25% off, and 100% had the right sign. So rev-vdW-DF2 missed our pass mark (0.2 eV and 25%, with differences under 50% off and 85% right in sign). Trends between faces are barely tested. No measured case had a halogen, a precursor or a large ligand, or was on Mo or a compound.", "In all 26 whole reactions that were checked against tabulated enthalpies (of metal halides, carbonyls and RuO₄), all four methods put the way from the gaseous precursor to the film too far uphill, by a mean 1.6 to 1.9 eV a molecule (47% to 57% of the mean size). Their spread doesn't show this error, and how it's shared among the steps is unknown.", "That check is of clean faces. Among spectators only two values were checked, water's binding among O on Ru and CO's barrier to burning among O on Rh (with 0.44 of a layer, against the measured 0.5), and the mean absolute error was 0.18 eV (20% of the mean size) in rev-vdW-DF2, 0.33 (37%) in r²SCAN+rVV10, 0.18 (21%) in optB88-vdW and 0.27 (30%) in RPBE. These are too few for a pass.", "A lower arrangement may exist. A fragment that is no step's reactant has seldom had such a start.", "Of 161 random states and tops on covered faces, a search twice as long from another seed found one lower by over 0.1 eV for 29 (18%), by 1.12 eV at most, and only a higher one for 25. It found one for 1 of the 2 that had none.", "In 14 random cases with no spin in the narrower cells, VASP's r²SCAN+rVV10 gave the saddles' heights over their two ends within 0.008 eV of this program's on average (1.0% of their mean size), and 0.04 eV at worst."], "search": "The learned potential PET-MAD relaxed 56 starts, and then 72 changes to the lowest. The starts brought the free molecule down onto the layer or into a hole in it, or took its poses from the clean face, so a lower form may lie behind a barrier. One more had DFT's state on the clean face, held while the spectators settled. Another learned potential relaxed the lowest again. DFT relaxed 6 of the proposed structures.", "reaction": "Mo(CH2CHCHCH2)3(g) → Mo(CH2CHCHCH2)3*", "its_energy_eV": {"covered": {"rev-vdW-DF2": -1.06, "r²SCAN+rVV10": -1.25, "optB88-vdW": -1.34, "RPBE": -0.33, "range": "1.01 eV, 102% of their mean size (0.28 eV without RPBE)", "signs": "agree"}, "clean": {"rev-vdW-DF2": -6.94, "r²SCAN+rVV10": -7.72, "optB88-vdW": -6.38, "RPBE": -3.65}}, "rise_from_the_clean_face_eV": {"rev-vdW-DF2": 5.88, "r²SCAN+rVV10": 6.48, "optB88-vdW": 5.03, "RPBE": 3.32, "range": "3.16 eV, 61% of their mean size (1.45 eV without RPBE)", "signs": "agree"}, "in_rev-vdW-DF2": {"bonded": "it lies clear of the slab", "bonded_on_the_clean_face": "Mo to 4 Mo; C to 3 Mo (×5); H to 1 Mo (×6); C to 1 Mo (×5); C to 2 Mo", "bonds_to_the_slab_Å": "none, and the nearest contact is 4.13 Å", "own_bonds_Å": {"Mo1–C2": 2.29, "Mo1–C5": 2.34, "C2–C5": 1.42, "Mo1–C7": 2.32, "C5–C7": 1.41, "Mo1–C9": 2.27, "C7–C9": 1.43, "Mo1–C12": 2.27, "Mo1–C15": 2.33, "C12–C15": 1.42, "Mo1–C17": 2.35, "C15–C17": 1.41, "Mo1–C19": 2.3, "C17–C19": 1.41, "Mo1–C22": 2.47, "Mo1–C25": 2.28, "C22–C25": 1.39, "Mo1–C27": 2.3, "C25–C27": 1.44, "Mo1–C29": 2.52, "C27–C29": 1.39}, "bader_charge_e": 0.67, "bader_charges_e": {"Mo1": 1.36, "C2": -0.17, "C5": -0.09, "C7": -0.11, "C9": -0.18, "C12": -0.17, "C15": -0.1, "C17": -0.08, "C19": -0.17, "C22": -0.13, "C25": -0.1, "C27": -0.1, "C29": -0.12}, "work_function_eV": {"the_layer_alone": 6.41, "with_it": 4.64}, "moment_of_the_cell_μB": 0.66, "wavenumbers_cm-1": "27 35 44 49 52 60 72 118 160 190 202 207 228 236 262 302 326 342 345 347 402 410 424 443 485 489 500 507 627 648 667 687 723 735 740 747 854 862 870 882 886 906 909 914 920 936 938 941 950 959 967 989 1046 1054 1059 1062 1166 1176 1192 1205 1213 1223 1230 1325 1367 1368 1417 1447 1453 1461 1467 1476 1481 1485 1511 3016 3016 3027 3027 3059 3065 3068 3074 3083 3102 3111 3113 3115 3116 3120 3132 3148 3166", "to_the_nearest_spectators_Å": ["H31–O(l) 2.44", "H26–O(l) 2.46", "H26–O(l) 2.47"], "structure_Å": "Mo1 0.00 0.00 6.54; C2 0.03 -1.12 8.54; H3 0.50 -2.10 8.62; H4 -1.02 -1.10 8.85; C5 0.85 0.03 8.72; H6 1.91 -0.06 8.95; C7 0.31 1.30 8.44; H8 0.96 2.17 8.45; C9 -1.05 1.37 8.01; H10 -1.80 0.77 8.52; H11 -1.42 2.34 7.66; C12 -0.38 -2.18 6.00; H13 0.43 -2.90 6.05; H14 -1.27 -2.47 6.57; C15 -0.55 -1.44 4.80; H16 0.11 -1.59 3.94; C17 -1.49 -0.40 4.77; H18 -1.55 0.25 3.89; C19 -2.22 -0.09 5.94; H20 -2.85 0.81 5.93; H21 -2.58 -0.89 6.59; C22 2.34 -0.65 6.10; H23 2.85 -0.33 7.01; H24 2.55 -1.67 5.76; C25 1.83 0.29 5.21; H26 1.60 0.03 4.17; C27 1.44 1.58 5.70; H28 2.02 2.04 6.51; C29 0.25 2.14 5.25; H30 -0.13 3.07 5.68; H31 -0.16 1.85 4.28; O(l) -1.94 2.35 2.68; O(l) 3.34 -1.07 2.81; O(l) 0.27 0.26 2.11"}, "notes": ["Mo(CH2CHCHCH2)3* is bound differently on the clean face (Mo to 4 Mo; C to 3 Mo (×5); H to 1 Mo (×6); C to 1 Mo (×5); C to 2 Mo), so the two faces' values are of unlike states."], "doubts": ["Some of these results are doubtful; see the notes after them."], "notes_on_the_results": {"doubts": ["Mo(CH2CHCHCH2)3* had the program's warning on its electronic state: density in vacuum.", "Mo(CH2CHCHCH2)3* has no bond to the surface, but a Bader charge of +0.67 e in rev-vdW-DF2. The energy of such a transfer of charge depends on the cell's area, and these functionals tend to overstate it.", "In rev-vdW-DF2 1 of 7 starts of Mo(CH2CHCHCH2)3* on the clean face didn't stay as they were. The lowest of those became Mo(CH2CHCHCH2)2(CH2CHCHCH)* + H*, 3.44 eV above the given state, which may be short-lived."]}, "run_times": ["a search for a fragment's layers with the learned potential PET-MAD (166 atoms): 9,360 s on 16 vCPUs (AMD EPYC).", "anneals by molecular dynamics, and relaxations with a learned potential, and not DFT (132 atoms): 78 s on one shared H100.", "relaxations with a learned potential, and not DFT, 2 runs (132 to 163 atoms): 2 to 3 s each on one shared H100.", "rev-vdW-DF2 relaxation of a slab in our DFT code, 10 runs (132 to 163 atoms): 332 to 2,715 s each on 16 vCPUs (AMD EPYC, Intel Xeon).", "rev-vdW-DF2 single point on a slab in our DFT code, with a search for lower electronic states, 2 runs (132 atoms): 164 to 453 s each on 16 vCPUs (AMD EPYC, Intel Xeon).", "a search for a fragment's poses with the learned potential PET-MAD (131 atoms): 1,728 s on 16 vCPUs (Intel Xeon).", "a search for a fragment's poses among spectators with the learned potential PET-MAD (163 atoms): 2,201 s on 16 vCPUs (AMD EPYC).", "a search for spectators' places around a held fragment with the learned potential PET-MAD (163 atoms): 373 s on 16 vCPUs (Intel Xeon).", "a run of our DFT code that needed more memory (132 atoms): 203 s on 16 vCPUs (AMD EPYC).", "rev-vdW-DF2 single point on a slab in our DFT code, with a search for lower electronic states, 3 runs (132 to 163 atoms): 691 to 1,333 s each on 32 vCPUs (Intel Xeon).", "r²SCAN+rVV10 single point on a slab in our DFT code, with a search for lower electronic states, 2 runs (132 to 163 atoms): 353 to 506 s each on 16 vCPUs (AMD EPYC, Intel Xeon).", "optB88-vdW single point on a slab in our DFT code, with a search for lower electronic states, 2 runs (132 to 163 atoms): 188 to 203 s each on 16 vCPUs (AMD EPYC, Intel Xeon).", "RPBE single point on a slab in our DFT code, with a search for lower electronic states, 2 runs (132 to 163 atoms): 350 to 371 s each on 16 vCPUs (Intel Xeon).", "rev-vdW-DF2 force constants of an adsorbate by finite differences in our DFT code, 6 runs (163 atoms): 2,746 to 5,178 s each on 16 vCPUs (AMD EPYC, Intel Xeon).", "r²SCAN+rVV10 single point on a slab in our DFT code, with a search for lower electronic states (163 atoms): 567 s on 32 vCPUs (AMD EPYC).", "optB88-vdW single point on a slab in our DFT code, with a search for lower electronic states (163 atoms): 357 s on 32 vCPUs (AMD EPYC).", "RPBE single point on a slab in our DFT code, with a search for lower electronic states (163 atoms): 713 s on 32 vCPUs (AMD EPYC).", "rev-vdW-DF2 relaxation with a molecule's height held in our DFT code, with the learned potential PET-MAD choosing the steps, 2 runs (163 atoms): 3,360 to 6,137 s each on 16 vCPUs (Intel Xeon)."]}